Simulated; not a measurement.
{"formula": "InSbS", "space_group": "Cm", "property": "spin–orbit splittings at the band edges", "method": {"name": "r²SCAN with spin–orbit coupling", "program": "dft", "known_error": "In our tests on 11 semiconductors with no atom heavier than tellurium, r²SCAN's split-off energies were typically 5% under the measured ones (in Carrier and Wei, arXiv:cond-mat/0403409), while its gaps are usually too narrow, and its spin splittings have had only one test against measurement (Sakano et al., arXiv:1205.3005)."}, "notes": ["The bands, and so the gap, were made self-consistent with spin–orbit coupling, with no atom moved.", "Coordinates of k are in the reciprocal axes of the conventional cell.", "The remaining notes are on the crystal's structure and ground state.", "Without spin–orbit coupling, a narrow gap in r²SCAN+rVV10 of a compound of Sb, Te, Hg or Tl can be too wide as well as too narrow."], "caution": "The crystal's structure or ground state is in some doubt; see the notes after the results.", "structure": {"cell": {"a": 12.817, "b": 4.022, "c": 7.246, "beta": 116.95}, "sites": [["In", "2a", 0, 0, 0], ["In", "2a", 0.2284, 0, 0.6379], ["Sb", "2a", 0.2304, 0, 0.0294], ["Sb", "2a", 0.8893, 0, 0.2636], ["S", "2a", 0.4455, 0, 0.7499], ["S", "2a", 0.6428, 0, 0.4222]], "relaxed_in": "r²SCAN+rVV10", "starting_structure": "a calculated one from the Alexandria database"}, "values": {"r²SCAN_gap_without_the_coupling_eV": 0.99, "r²SCAN_gap_with_the_coupling_eV": 0.93, "valence_top_at": "near k = (0.47, 0.01, −0.08)", "conduction_bottom_at": "near k = (0.61, 0, 0.06)", "valence_spin_splitting_meV": 8, "conduction_spin_splitting_meV": 74}, "ground_state": {"method": "r²SCAN+rVV10", "program": "dft", "energy_above_hull_meV_per_atom": 70, "magnetic_order": "none"}, "notes_on_the_results": {"notes": ["Without the coupling, neither edge is a threefold level that lies clear of the other bands, so no split-off energy is given.", "Spins at the valence edge: the band's two branches lie 8.5 meV apart. The edge is a valley away from the k-points at which time reversal makes them meet, so it has no linear coefficient. Of such points the band comes nearest to the edge at Γ, 18 meV lower, near which its branches part by 2αk, with α of 0.23 eV Å along [0 1 0], 0.16 roughly along [1 0 3], and next to nothing at right angles to both.", "Spins at the conduction edge: the band's two branches lie 74 meV apart. The edge lies 0.195 Å⁻¹ from the zone-boundary point k = (1, 0, 0), where time reversal makes them meet, and 268 meV lower than the band there. That is more than the splitting, so the edge has been moved by something else, and no linear coefficient describes it. Close to that point the band's branches part by 2αk, with α of 0.43 eV Å along [1 0 0], 0.34 along [0 1 0], and next to nothing at right angles to both, which doesn't count as the edge's.", "The remaining notes are on the crystal's structure and ground state.", "The crystal lies 70 meV per atom above another structure of this formula, one from our own calculations in space group Pnma."]}, "run_times": {"this_property": ["r²SCAN single point, 2 runs (6 atoms): 7 s (60 k-points) and 18 s (240 k-points) on 4 vCPUs (AMD EPYC).", "r²SCAN single point with band energies, 4 runs (6 atoms, 60 k-points): from 9 s (bands at 11 k-points) to 14 s (bands at 117 k-points) on 4 vCPUs (AMD EPYC), summing to 43 s.", "r²SCAN+SOC single point with band energies (6 atoms, 60 k-points, with a search for the band edges over many further k-points): 15 s on 16 vCPUs (AMD EPYC).", "Together these used 8.5 vCPU-minutes."]}}